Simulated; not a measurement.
{"formula": "VSb3(PO4)4", "space_group": "Pm", "property": "magnetic ordering temperature, exchange couplings and magnons", "method": {"name": "r²SCAN+U (U = 1 eV on V) fit to collinear orders' energies, with a classical Monte Carlo", "program": "The DFT code and UppASD 6.0.2", "known_error": "On oxides and fluorides with a U it was mostly too low, and came within a quarter of the measured ordering temperature for 7 of 9 in our first test but only 1 of 11 in a second, where it gave 0.1 to 2 times the measured one, and it was far too high for a ferromagnetic iodide."}, "notes": ["These values belong to the calculated collinear order, which may well not be the real one, and another order would have others.", "The couplings are from the energies of collinear orders, with the relaxed crystal held. 14 runs were made, in cells of up to 48 atoms. The k-meshes have 16 to 20 points.", "The Curie–Weiss temperature is much rougher than an ordering temperature, and can have the wrong sign where couplings compete.", "A coupling's neighbours are the number of such pairs that an atom of its first site has, on average.", "With the same couplings, quantum spins S would have mean-field and Curie–Weiss temperatures (S + 1)/S times as large as these classical ones.", "With a U the couplings and magnons may still be too strong. Classical spins order too low, which can hide that in the temperature.", "The values leave out spin–orbit coupling.", "The remaining notes are on the crystal's structure and ground state.", "In our tests on oxides, the gap in r²SCAN with a U missed measured ones by 0.5 eV on average, and was about as often too wide as too narrow.", "r²SCAN+U can choose the wrong magnetic order, or give one to a crystal that really has none."], "caution": "Some of these results are doubtful; see the notes after them.", "structure": {"cell": {"a": 4.961, "b": 6.55, "c": 9.985, "beta": 97.23}, "sites": [["V", "1a", 0.0078, 0, -0.0017], ["Sb", "1a", 0.1027, 0, 0.4416], ["Sb", "1b", 0.5939, 0.5, 0.1039], ["Sb", "1b", 0.694, 0.5, 0.589], ["P", "1a", 0.6165, 0, 0.175], ["P", "1a", 0.6987, 0, 0.6795], ["P", "1b", 0.036, 0.5, 0.8961], ["P", "1b", 0.0942, 0.5, 0.3695], ["O", "1a", 0.3094, 0, 0.1524], ["O", "1a", 0.7128, 0, 0.3265], ["O", "1a", 0.7849, 0, 0.8316], ["O", "1a", 0.9724, 0, 0.6179], ["O", "1b", 0.026, 0.5, 0.7411], ["O", "1b", 0.3995, 0.5, 0.3775], ["O", "1b", 0.7324, 0.5, 0.9256], ["O", "1b", 0.9753, 0.5, 0.2212], ["O", "2c", 0.1754, 0.3045, 0.9567], ["O", "2c", 0.5328, 0.1888, 0.6318], ["O", "2c", 0.7464, 0.1775, 0.1012], ["O", "2c", 0.9817, 0.3197, 0.4494]], "relaxed_in": "r²SCAN+U (U = 1 eV on V)", "starting_structure": "a calculated one from the Alexandria database"}, "values": {"curie_temperature_K": 0.64, "mean_field_temperature_K": 1.9, "curie_weiss_temperature_K": 1.9, "model_keeps_the_order": true, "magnon_bandwidth_meV": 1.0, "spin_wave_stiffness_meV_Å2": 0.94, "exchange_stiffness_pJ_per_m": 0.0, "mean_spins_with_what_they_induce_μB": {"V": 2.0}, "chief_couplings": [{"pair": "V–V", "distance_Å": 4.96, "neighbours": 2, "J_meV": 0.22}, {"pair": "V–V", "distance_Å": 6.55, "neighbours": 2, "J_meV": 0.03}, {"pair": "V–V", "distance_Å": 8.22, "neighbours": 4, "J_meV": 0.0}, {"pair": "V–V", "distance_Å": 9.99, "neighbours": 2, "J_meV": 0.0}]}, "ground_state": {"method": "r²SCAN+U", "program": "dft", "energy_above_hull_meV_per_atom": 88, "magnetic_order": "ferromagnetic", "kind_of_order_is_decided_in_this_method": false}, "notes_on_the_results": {"notes": ["They are fitted to E = −Σ J e·e over pairs of unit vectors, so a positive J favours parallel spins. There are 4 couplings, out to 10.0 Å, which take in those of longer bonds. The fit misses the energies by 0.00 meV per spin, where those energies span 0.50 meV per spin.", "All of one atom's couplings add up to: V +0.49 meV.", "In the model this order is stable against every small turn, so no spiral, canting or other order lies lower.", "In one direction its order has next to no stiffness, since its layers or chains are hardly coupled or since couplings cancel, and a lone layer or chain of such spins never quite orders. So the Monte Carlo's figure is only an estimate: the temperature at which the order spreads across the finite sample that was simulated, or across one of its layers. Whether and where the real crystal orders would depend on its anisotropy and on quantum fluctuations, which are left out.", "The magnons are from linear spin-wave theory without anisotropy. Their stiffness is the geometric mean of three principal values that run from 0.18 to 5.3 meV Å².", "The remaining notes are on the crystal's structure and ground state.", "The magnetic order is undecided, since the lowest states are too close to rank with confidence."]}, "run_times": {"this_property": ["r²SCAN+U single point, 14 runs (48 atoms, spin-polarised): from 16 s (16 k-points) to 31 s (20 k-points) on 16 vCPUs (AMD EPYC), summing to 5.2 min.", "UppASD, classical Heisenberg Monte Carlo temperature scan with the model's ground state and spin waves (1 spin and 5 couplings per cell, supercells of some thousands of spins): 22 s on 16 vCPUs (AMD EPYC).", "Together these used 88 vCPU-minutes."]}}